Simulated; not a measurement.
{"formula": "Ti4IrS8", "space_group": "C2/m", "property": "electric field gradients and quadrupole couplings", "method": {"name": "r²SCAN", "program": "dft", "known_error": "These runs use's own PAW data, which differ from the ground state's."}, "notes": ["The gradients are for atoms at rest. Vzz is the tensor's principal value of largest size. A coupling is the size of eQVzz/h, for the isotope's tabulated quadrupole moment Q (Stone, IAEA, INDC(NDS)-0833, 2021). A site's number counts its element's sites in the structure's order.", "Spin–orbit coupling is left out, which can move the gradients at and beside Ir. In our tests it moved some heavy elements' by next to nothing, and Bi's in Bi₂Se₃ by over half."], "caution": "Some of these results are doubtful; see the notes after them.", "values": {"sites": {"Ti1": {"Vzz_1e21_V_per_m2": -2.28, "asymmetry": 0.93, "isotope": "49Ti", "quadrupole_coupling_size_MHz": 13.6, "highest_NQR_line_MHz": 2.64}, "Ti2": {"Vzz_1e21_V_per_m2": -2.85, "asymmetry": 0.11, "isotope": "49Ti", "quadrupole_coupling_size_MHz": 17.0, "highest_NQR_line_MHz": 3.64}, "Ir": {"Vzz_1e21_V_per_m2": -3.64, "asymmetry": 0.95, "Vzz_axis": "along b", "isotope": "191Ir", "quadrupole_coupling_size_MHz": 71.8, "highest_NQR_line_MHz": 40.9}, "S1": {"Vzz_1e21_V_per_m2": 8.27, "asymmetry": 0.22, "isotope": "33S", "quadrupole_coupling_size_MHz": 13.9, "highest_NQR_line_MHz": 7.0}, "S2": {"Vzz_1e21_V_per_m2": -1.21, "asymmetry": 0.42, "isotope": "33S", "quadrupole_coupling_size_MHz": 2.04, "highest_NQR_line_MHz": 1.05}, "S3": {"Vzz_1e21_V_per_m2": 7.45, "asymmetry": 0.25, "isotope": "33S", "quadrupole_coupling_size_MHz": 12.5, "highest_NQR_line_MHz": 6.31}}}, "structure": {"cell": {"a": 11.356, "b": 6.851, "c": 8.109, "beta": 133.44}, "sites": [["Ti", "4g", 0, 0.2647, 0], ["Ti", "4i", 0.2646, 0, 0.5089], ["Ir", "2c", 0, 0, 0.5], ["S", "4i", 0.0298, 0, 0.825], ["S", "4i", 0.4525, 0, 0.166], ["S", "8j", 0.2057, 0.2435, 0.6684]], "relaxed_in": "r²SCAN", "starting_structure": "a guess, made by putting other elements into another crystal's structure, and relaxing or resizing it with learned potentials"}, "ground_state": {"method": "r²SCAN", "program": "dft", "energy_above_hull_meV_per_atom": 8, "magnetic_order": "none"}, "notes_on_the_results": {"notes": ["By Löwdin's projections in the DFT code, Ir's d orbitals hold 7.86 electrons, and dxy + dx²−y² − (dxz + dyz)/2 − dz² is −0.07, with z along the axis of Vzz. These counts move charge from anions to cations, so they compare only between sites with like neighbours, and to about 0.03 electron. A positive imbalance makes Vzz more positive, but uneven p orbitals, which aren't counted, often outweigh it.", "The gradient at Ir is less sure than the known error says.", "At Ti1, Ti2, S1, S2 and S3, a coarser mesh of k-points may change the gradient by up to a quarter, or by 0.04 × 10²¹ V/m² where it is small.", "Where the asymmetry is near 1, Vzz's sign and axis say little."]}, "run_times": {"this_property": ["r²SCAN single point with electric field gradients (13 atoms, 864 k-points): 2.5 min on 4 vCPUs (Intel Xeon).", "r²SCAN single point with electric field gradients on a coarser k-mesh as a check (13 atoms, 360 k-points): 60 s on 4 vCPUs (Intel Xeon).", "r²SCAN single point (13 atoms, 360 k-points): 12 s on 16 vCPUs (AMD EPYC).", "Together these used 17 vCPU-minutes."]}}